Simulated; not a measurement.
{"formula": "FePt6Sn", "space_group": "P4/mmm", "property": "relaxed structure and formation energy", "method": {"name": "r²SCAN", "program": "our DFT code", "known_error": "On magnetic metals in our tests, it missed measured formation enthalpies by 0.08 eV per atom and volumes by 2% on average. Its competing phases and elements may have used any of our builds. Put on one zero, their energies agreed within 0.13 meV per atom in nine of ten, but about one magnetic run in fifty ended in another state."}, "notes": ["A learned potential took the relaxation's first steps, and DFT finished it. No distortion of lower symmetry was looked for, except any that an order of spins or orbitals brings, so the crystal may be unstable against one.", "The values with spin–orbit coupling rest on a further run, with no atom moved and the spins started along c. All the others leave it out. In our tests on six compounds, our DFT code and VASP differed by 0.01 eV per atom on average in the coupling's effect on the formation energy.", "The hull is built from a list of measured and predicted phases of these elements, in the same method. Most of those were relaxed by a learned potential and then loosely by DFT, which in a few left the potential's cell as it was.", "In our tests the cohesive energies of 22 transition metals missed by 0.4 eV per atom on average, and a compound carries its elements' errors in proportion.", "The states at the Fermi level are averaged over about 0.1 eV.", "A label such as Pt1 counts that element's sites, in the structure's order.", "Our list of phases has no other structure of this formula, so none was compared.", "r²SCAN puts the magnetic metals Cr, Fe and Co too low in energy beside many of their compounds, so one that has been made can seem unstable, most of all where that element is among its competing phases. In our tests, the formation energies of CoSb, Co₂P, Zr₂Co, HfCo₂, FeGe, FeSi and Cr₃Si lay about 0.1 to 0.2 eV per atom above measured ones, but those of Pt's alloys with Cr or Fe (CrPt₃, FePt, FePt₃ and Fe₃Pt) lay about as far below. r²SCAN puts grey tin, the reference for Sn, about 0.1 eV per atom too far below white tin, the metal (against the real difference in Mehl et al., arXiv:2010.07168). So a metal's formation energy can be about 0.1 eV too high for each Sn atom, as our fit to measured intermetallics also finds, with a wide scatter. That changes its energy above the hull only where elemental Sn is a competing phase.", "r²SCAN can give a metal moments that are too large, or that the real one lacks, and can choose the wrong order."], "structure": {"cell": {"a": 3.948, "c": 7.952}, "sites": [["Fe", "1a", 0, 0, 0], ["Pt", "1c", 0.5, 0.5, 0], ["Pt", "1d", 0.5, 0.5, 0.5], ["Pt", "4i", 0, 0.5, 0.2387], ["Sn", "1b", 0, 0, 0.5]], "relaxed_in": "r²SCAN", "before_relaxation": {"source": "a calculated one from the Alexandria database", "space_group": "P4/mmm", "cell": {"a": 3.988, "c": 8.003}, "sites": [["Fe", "1a", 0, 0, 0], ["Pt", "1c", 0.5, 0.5, 0], ["Pt", "1d", 0.5, 0.5, 0.5], ["Pt", "4i", 0, 0.5, 0.2372], ["Sn", "1b", 0, 0, 0.5]]}}, "values": {"formation_energy_eV_per_atom": -0.337, "energy_above_hull_meV_per_atom": 8, "cohesive_energy_eV_per_atom": 5.59, "band_gap_eV": 0.0, "states_at_fermi_level_per_eV_per_atom": 0.49, "unenhanced_sommerfeld_coefficient_mJ_per_K2_per_mol_of_atoms": 1.16, "density_g_per_cm3": 18.02, "volume_Å3_per_atom": 15.49, "magnetic_order": "antiferromagnetic", "kind_of_order_is_decided_in_this_method": true, "net_moment_μB_per_formula_unit": 0.0, "formation_energy_with_spin_orbit_eV_per_atom": -0.308, "band_gap_with_spin_orbit_eV": 0.0, "states_at_fermi_level_with_spin_orbit_per_eV_per_atom": 0.45, "dimensions_of_bonding": 3, "is_polar": false, "nearest_neighbours_Å": {"Fe–Pt": 2.74, "Pt–Pt": 2.74, "Pt–Sn": 2.79}, "neighbours": {"Fe": "12 Pt (8 at 2.74 and 4 at 2.79 Å) [cuboctahedron]", "Pt1": "8 Pt at 2.74 Å and 4 Fe at 2.79 Å [cuboctahedron]", "Pt2": "4 Sn at 2.79 Å and 8 Pt at 2.87 Å [cuboctahedron]", "Pt3": "2 Fe at 2.74 Å, 8 Pt (2 at 2.74, 4 at 2.79 and 2 at 2.87 Å) and 2 Sn at 2.87 Å [cuboctahedron]", "Sn": "12 Pt (4 at 2.79 and 8 at 2.87 Å) [cuboctahedron]"}, "shortest_distances_of_other_pairs_Å": {"Fe–Fe": 3.95, "Sn–Sn": 3.95, "Fe–Sn": 3.98}, "lowest_mixture_of_other_formulas": [{"formula": "FePt3", "space_group": "Pm-3m", "share_of_atoms": 0.5, "formation_energy_eV_per_atom": -0.297, "structure_is_from": "the Materials Project"}, {"formula": "Pt3Sn", "space_group": "Pm-3m", "share_of_atoms": 0.5, "formation_energy_eV_per_atom": -0.393, "structure_is_from": "the Materials Project"}], "energy_above_that_mixture_meV_per_atom": 8}, "notes_on_the_results": {"notes": ["The formation energy is relative to ferromagnetic bcc Fe, fcc Pt and grey Sn."]}, "run_times": {"relaxation_and_ground_state": ["The learned potential PET-OMat, first guess at the structure, which DFT may not use (8 atoms): 8 s on 4 vCPUs (Intel Xeon).", "Our DFT code, r²SCAN single point, 9 runs: from 10 s (8 atoms, 64 k-points, spin-polarised) to 33 s (8 atoms, 810 k-points, spin-polarised) on 4 vCPUs (AMD EPYC), summing to 2.8 min.", "Our DFT code, r²SCAN single point, 5 runs (16 atoms, spin-polarised): from 11 s (192 k-points, light settings) to 29 s (350 k-points) on 16 vCPUs (AMD EPYC), summing to 81 s.", "Our DFT code, r²SCAN relaxation, 3 runs (spin-polarised, 4 steps): from 10 s (8 atoms, 294 k-points) to 44 s (16 atoms, 350 k-points) on 16 vCPUs (AMD EPYC), summing to 77 s.", "Our DFT code, r²SCAN single point with band energies (16 atoms, 350 k-points, bands at 170 k-points, spin-polarised): 50 s on 16 vCPUs (AMD EPYC).", "Our DFT code, r²SCAN single point with density of states (16 atoms, 72 k-points, 576-point k-mesh for the density of states, spin-polarised): 32 s on 16 vCPUs (AMD EPYC).", "Our DFT code, r²SCAN+SOC single point with density of states (16 atoms, 72 k-points, 576-point k-mesh for the density of states): 2.4 min on 16 vCPUs (Intel Xeon).", "Together these used 1.9 vCPU-hours."]}}